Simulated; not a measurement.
{"formula": "GaGe4V20S40", "space_group": "I-4", "property": "effective masses", "method": {"name": "r²SCAN without spin–orbit coupling or phonons, as the bare bands' conductivity masses, averaged over each edge's carriers at 300 K", "program": "The DFT code and BoltzTraP2 26.3.1", "known_error": "We have no test on magnets or on bands as narrow as its holes', whose masses depend strongly on the functional, and whose real carriers often hop as small polarons."}, "notes": ["A carrier's mass is the harmonic mean over directions.", "The distance to the next band is the least at one k-point, among the states within 0.1 eV of the edge.", "A density-of-states mass is that of one band with both spins which would hold as many carriers.", "The moments are held in their order, which a real crystal may have lost at 300 K. Another order, even of nearly the same energy, can halve or double a heavy mass.", "The calculated cell is nearly 5 copies of a smaller one. That folds the bands, so the next band can be the same one, brought from another wavevector.", "The remaining notes are on the crystal's structure and ground state.", "r²SCAN can choose the wrong magnetic order, or give one to a crystal that really has none."], "caution": "Some of these results are doubtful; see the notes after them.", "values": {"electron_mass_mₑ": 2.2, "electron_masses_by_direction_mₑ": {"in the ab plane": 2.1, "along c": 2.2}, "electron_density_of_states_mass_mₑ": 1.1, "effective_density_of_conduction_states_at_300_K_per_cm3": 3.1e+19, "distance_to_the_next_conduction_band_of_its_spin_eV": 0.06, "distance_to_the_conduction_bottom_of_the_other_spin_eV": 0.06, "hole_mass_mₑ": 18, "hole_masses_by_direction_mₑ": {"in the ab plane": 31, "along c": 9.5}, "hole_density_of_states_mass_mₑ": 7.7, "effective_density_of_valence_states_at_300_K_per_cm3": 5.3e+20, "distance_to_the_next_valence_band_of_its_spin_eV": 0.0, "distance_to_the_valence_top_of_the_other_spin_eV": 0.04}, "structure": {"cell": {"a": 15.483, "c": 9.738}, "sites": [["Ga", "2a", 0, 0, 0], ["Ge", "8g", 0.0982, 0.2995, 0.5001], ["V", "8g", 0.0108, 0.2576, 0.1074], ["V", "8g", 0.0418, 0.9171, 0.395], ["V", "8g", 0.0546, 0.3848, 0.8941], ["V", "8g", 0.1448, 0.2129, 0.8934], ["V", "8g", 0.1594, 0.6871, 0.394], ["S", "8g", 0.0019, 0.7508, 0.8744], ["S", "8g", 0.0089, 0.7557, 0.3679], ["S", "8g", 0.0454, 0.4071, 0.6341], ["S", "8g", 0.0487, 0.4001, 0.1265], ["S", "8g", 0.0516, 0.8979, 0.6288], ["S", "8g", 0.0544, 0.8924, 0.1389], ["S", "8g", 0.1478, 0.7053, 0.1338], ["S", "8g", 0.1509, 0.7004, 0.6275], ["S", "8g", 0.152, 0.1915, 0.6322], ["S", "8g", 0.1507, 0.1985, 0.1255]], "relaxed_in": "r²SCAN", "starting_structure": "a calculated one from the Materials Project"}, "ground_state": {"method": "r²SCAN", "program": "dft", "energy_above_hull_meV_per_atom": 3, "magnetic_order": "ferrimagnetic", "kind_of_order_is_decided_in_this_method": false}, "notes_on_the_results": {"notes": ["The gap of these bands, 0.30 eV, is well under HSE06's, 0.87, but HSE06 can overstate the gaps of such compounds, so either may be the nearer.", "The real crystal may be a metal, without these band edges.", "The remaining notes are on the crystal's structure and ground state.", "The magnetic order is undecided, since the lowest states are too close to rank with confidence.", "Without a U, the gap in r²SCAN of a compound with moments on an open d shell can be several times too narrow."]}, "run_times": {"this_property": ["r²SCAN single point with band energies, 8 runs (65 atoms, 32 k-points, spin-polarised): from 35 s (bands at 1 k-point) to 12 min (bands at 160 k-points) on 16 vCPUs, summing to 54 min.", "BoltzTraP2, band interpolation and Boltzmann transport (65 atoms, 40 bands, 120 irreducible k-points): 13 s on 4 vCPUs (AMD EPYC).", "Together these used 14 vCPU-hours."]}}